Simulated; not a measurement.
{"formula": "Bi2ZnO4", "space_group": "C2/m", "property": "refractive index and optical absorption", "method": {"name": "r²SCAN by independent particles, moved to HSE06's gap, without excitons, local fields, phonons or spin–orbit coupling", "program": "dft", "known_error": "In our tests on 54 crystals with direct gaps over 1.2 eV, it missed the refractive index measured below the gap by 3% on average, while Abbe numbers were about a quarter too high, and absorption near the edge was often only half the measured."}, "notes": ["Local fields would lower the index and the absorption most for light polarised perpendicular to its layers. In our tests on four layered semiconductors, that index less the one within the layers was 0.2 to 0.6 too high, so a large birefringence may be half the real one, and a small one many times too small or of the wrong sign. If p, d or f levels of Bi form a band edge, spin–orbit coupling mixes them, which can brighten a weak or forbidden transition, though not one that parity forbids, and can shrink the spread between polarisations.", "The onsets share the error of HSE06's gap. In our tests on 150 semiconductors to which it gave 1 to 4 eV, HSE06 missed the measured gap by 0.3 eV on average, and was up to about 1 eV too narrow in ionic ones.", "Coordinates of k are in the reciprocal axes of the conventional cell.", "The remaining notes are on the crystal's structure and ground state.", "The gap of an oxide of Zn, Cd, In or tetravalent Sn in r²SCAN is often half the real one."], "caution": "Some of these results are doubtful; see the notes after them.", "values": {"refractive_index_at_long_wavelengths": 2.27, "electronic_permittivity": 5.16, "refractive_index_at_589_nm": 2.36, "refractive_index_at_589_nm_by_polarisation": {"nearly perpendicular to the bc plane": 2.29, "at 7° from c": 2.37, "along b": 2.42}, "birefringence_at_long_wavelengths": 0.12, "birefringence_at_589_nm": 0.129, "abbe_number": 20, "onset_of_direct_absorption_at_1_per_μm_eV": 4.01, "onset_above_band_gap_eV": 1.01, "onset_of_direct_absorption_at_10_per_μm_eV": 4.42, "direct_absorption_at_589_nm_per_μm": 0, "efficiency_of_an_ideal_solar_cell_0.5_μm_thick_by_direct_absorption_percent": 0.3}, "structure": {"cell": {"a": 10.321, "b": 3.416, "c": 6.657, "beta": 116.09}, "sites": [["Bi", "4i", 0.2024, 0, 0.7278], ["Zn", "2a", 0, 0, 0], ["O", "4i", 0.1691, 0, 0.2997], ["O", "4i", 0.376, 0, 0.0575]], "relaxed_in": "r²SCAN", "starting_structure": "a calculated one from the Alexandria database"}, "ground_state": {"method": "r²SCAN", "program": "dft", "energy_above_hull_meV_per_atom": 61, "magnetic_order": "none"}, "notes_on_the_results": {"notes": ["Every transition is moved up by 0.89 eV, which makes the least direct gap 3.39 eV, as in HSE06. The band gap in HSE06 is 3.00 eV, and without phonons nothing is absorbed between the two.", "The transition across r²SCAN's least direct gap, at the zone-boundary point k = (1, 0, 0), is forbidden or nearly so: its Kane energy 2|p|²/m is under 0.01 eV. The first transition at that point whose mean Kane energy is 1 eV or more lies 1.05 eV higher.", "Direct absorption that is under 1 per μm, but can still matter in a thick piece, begins at the least direct gap of 3.39 eV.", "Some polarisation reaches 1 per μm at 3.62 eV, and at 4.05 eV all of them do, a spread of 0.42 eV. The first polarisation lies at 41° from a and the last along b, 90° apart.", "Up to 10 eV, the mean ε₂, smoothed, has a peak of 8.3 at 5.8 eV.", "Sunlight (AM1.5G) offers 1.9 mA/cm² above the band gap of 3.00 eV, of which a film 500 nm thick on a mirror, with no reflection at its front, absorbs 0.1 by direct transitions. With only the radiative loss of a perfect absorber with that gap, a film's efficiency would be 0.3%. With so indirect a gap a real film also absorbs with a phonon's help, as silicon does, and could be far more efficient.", "Spin–orbit coupling, which is left out, narrows the least direct gap by 0.08 eV, and may move the onsets by as much.", "The remaining notes are on the crystal's structure and ground state.", "The crystal's relaxation moved far from the starting structure.", "The crystal's relaxation began in space group C2/c with 14 atoms in the primitive cell, and ended within 0.03 Å of the higher symmetry of space group C2/m.", "Another structure of this formula, one built by analogy with a form of ZnSb₂O₄, in space group P4_2/mbc, lies 12 meV per atom below the crystal."]}, "run_times": {"this_property": ["HSE06 single point with band energies (7 atoms, 108 k-points, bands at 6 k-points): 12 s on 16 vCPUs (AMD EPYC).", "r²SCAN single point with independent-particle optics, 2 runs (7 atoms, 192 k-points): 8 s (1 k-point for the optics, 13 empty bands) and 2.7 min (23 empty bands) on 4 vCPUs (AMD EPYC).", "Together these used 14 vCPU-minutes."]}}